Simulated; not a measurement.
{"stack_from_the_bottom_up": "MoSi2(110) | about 7.5 N atoms per nm² | MoSi2(110)", "subject": "The electrical resistance and the adhesion of a join that holds foreign atoms, such as an etch, a precursor or the air leaves, as at the floor of a via in a chip's wiring.", "series": ["Conductors on both sides of about 7.5 N atoms per nm² (what changes is the conductor)", "N between two crystals of MoSi2(110) (what changes is its amount)", "About 7.5 foreign atoms per nm² between two crystals of MoSi2(110) (what changes is their element)"], "method": {"structure": "Plane-wave PAW r²SCAN in our DFT code, at 0 K, with a smooth cutoff centred on 510 eV and no spin–orbit coupling. The slab has 122 atoms and 71 Å², with vacuum beyond it and a dipole correction. Its crystals share one plane lattice, at which each bulk was relaxed along the normal. Each lead's outer planes keep that bulk's spacing, and the upper ones move as one block. The rest was relaxed with 12 k-points in the plane and 0.2 eV of Gaussian smearing, without spin.", "search": "The learned potentials PET-MAD-XS and PET-MAD proposed forms, in 1,890 relaxations and short anneals. Those varied each crystal's translation and twin, the foreign atoms' places, those of a compound's unlike atoms, and the number of each lead's atoms at its face (by whole formula units), which come from or go to its bulk. 2 of 4 independent searches ended within 0.01 J/m² of PET-MAD's lowest. r²SCAN relaxed 13 forms, and the lowest that kept both leads' crystals whole is given. The faces, their orientation and the repeat were chosen, and the foreign atoms were kept at the join and from forming a gas's molecules, so their loss wasn't tried.", "resistance": "Landauer transmission at zero bias between two semi-infinite perfect crystals, from plane-wave PAW DFT in our DFT code, in r²SCAN, PBEsol and LAK (the meta-GGA of Lebeda, Aschebrock and Kümmel), all on one structure. The junction's potential comes from a slab of 242 atoms, with about 15 Å or more of each crystal, k-points that span 38 Å or more, a Gaussian smearing of 0.1 eV and no search for lower electronic states. Each crystal's potential comes from a bulk run of its own. The plane waves fade out smoothly around 510 eV in r²SCAN, 480 eV in PBEsol and 570 eV in LAK. The conductance per area, G, is averaged over the electrons' energies at 300 K, with the atoms at rest, and is summed over 777 inequivalent k-points in r²SCAN, which the program refined. With G₁ and G₂ the perfect crystals' ballistic conductances, the specific resistance is 1/G − (1/G₁ + 1/G₂)/2, a formula that takes the arriving electrons' directions to be randomised. 1 fΩ m² is 10⁻¹⁵ Ω m².", "adhesion": "The work of separation is the least that was found for a cut at the join, with the foreign atoms free to take any place on either face, so a fast crack may need more. The leads' atoms only relax after each such move, though that can rebuild a face. None comes from or goes to the bulk on parting, so the faces keep any vacancies of the join. The potentials relaxed 804 partings, and r²SCAN their best 6. Those came from two independent searches, whose works differed by 0.11 J/m² (3.9%). They tried other places for the foreign atoms only in cuts that ran among them or within about a plane of the nearest, though then from any depth, and only relaxed the other cuts. Each half keeps the stack's plane lattice, and was shaken and relaxed by r²SCAN, with no other search for reconstructions. The energies are single points with 28 k-points and 0.15 eV of smearing, extrapolated to none, each with a search for lower electronic states, which tries other magnetic orders in r²SCAN only. PBEsol and RPBE use r²SCAN's structures, scaled evenly to their own mean volume of the two leads."}, "checks_and_errors": {"resistance": "This method missed its lab check. On sharp joins of 27 pairs of elemental metals, the main method differed from the resistances measured in cold, mostly sputtered multilayers by a factor of 1.8 on average, with 16 too high, and several off by over threefold. A magnet counted by a quarter of the sum of its two spins' resistances. Without the 4 pairs that mix most in those samples the mean factor was 1.6. Where two pairs' measurements differ by over 75%, it ordered them rightly 83% of the time. Through a layer of h-BN it was many orders of magnitude under the one measurement, whose transferred sheet may not have been in clean contact. We found no usable measurement for a conducting liner, a residue or a compound's join. As a second code, SIESTA with TBtrans repeated 88 of our smaller junctions in PBEsol, on the same structures and by the same formula. Of those, 53 had a liner or residue, and 81 were drawn at random. It gave no result on 2 more. It hadn't finished 2 more. Our DFT code's whole resistance differed from SIESTA's by a median 1.9%, and by at most 17%.", "adhesion": "Works of adhesion missed our lab check, on 12 similar pairs, nearly all with Cu. Clean cells at 0 K differed from the measurements, most of which were made hot, by 99% of their size on average (10 too high).", "our_tests_of_these_stacks": "In 12 stacks, longer leads with refined k-points moved the resistance by under 4%, but by 9% through graphene. In eight, denser k-points moved the work by under 1%. The structure is far less sure. Nearly tied forms have differed twofold in resistance. In ten such joins a repeat of 1.6 to 2 times the area, with nearly the same amount, changed the resistance by a median 11% and by up to 33%. It changed the work by a median 11% and by up to 43%, except that the weakest join's doubled. Those changes include any misses of the searches. In 12 drawn at random, a search of twice the effort from another seed ended over 0.01 J/m² lower twice and higher twice, by up to 0.09 J/m² (about 4% of a typical work). ", "limits": "A join with foreign atoms is in the lowest form that was found with the conductors' faces free to rearrange, and not as a process would leave it. Leads of one conductor are aligned or twinned, so their clean join has no ordinary grain boundary and little or no resistance, whereas two conductors' has its own. The repeat is too small for wide islands. Semilocal functionals can make an oxide or a halide conduct too well."}, "layers_in_r²SCAN": {"lower MoSi2": {"crystal": "C11b", "surface_cells": 4, "principal_strains_in_the_plane_percent": [0.0, 0.0], "strain_along_the_normal_percent": 0.0}, "N": {"atoms": {"N": 5}, "atoms_per_nm2": 7.1, "range_of_their_heights_A": 2.51}, "upper MoSi2": {"crystal": "C11b", "surface_cells": 4, "principal_strains_in_the_plane_percent": [0.0, 0.0], "strain_along_the_normal_percent": 0.0, "least_angle_between_its_closest_rows_and_those_of_the_crystal_below_deg": 0}, "the_conductor's_atoms_at_the_join_beyond_two_perfect_faces": -3}, "resistance": {"by_method": {"r²SCAN": {"specific_resistance_fOhm_m2": 16.8, "conductance_per_fOhm_m2": 0.03906, "perfect_crystal's_ballistic_conductance_per_fOhm_m2": 0.113, "percent_of_channels_reflected": 65.4, "program's_estimate_of_the_k_sum's_error_in_the_conductance_percent": 0.9}, "PBEsol": {"specific_resistance_fOhm_m2": 14.6, "conductance_per_fOhm_m2": 0.04367, "perfect_crystal's_ballistic_conductance_per_fOhm_m2": 0.121, "percent_of_channels_reflected": 63.9, "program's_estimate_of_the_k_sum's_error_in_the_conductance_percent": 0.9}, "LAK": {"specific_resistance_fOhm_m2": 20.0, "conductance_per_fOhm_m2": 0.03381, "perfect_crystal's_ballistic_conductance_per_fOhm_m2": 0.104, "percent_of_channels_reflected": 67.5, "program's_estimate_of_the_k_sum's_error_in_the_conductance_percent": 0.9}}, "range_across_methods_as_percent_of_their_mean": 31.2, "what_it_adds_to_a_via_of_10_by_10_nm_in_r²SCAN_ohm": 168}, "adhesion": {"the weakest cut": {"work_of_separation_J_m2": {"r²SCAN": 2.74, "PBEsol": 3.02, "RPBE": 2.21}, "N_atoms_on_each_half": {"lower": 4, "upper": 1}, "outer_layers_of_each_relaxed_half_ending_at_its_face": {"lower": "7 Si + 4 Mo / 1 Si / 6 Si + 3 Mo + 2 N / 2 N", "upper": "8 Si + 4 Mo / 8 Si + 4 Mo / 1 N"}, "work_functions_of_the_parted_faces_in_r²SCAN_eV": {"lower half": 4.52, "upper half": 4.41}}}, "other_low_forms": [{"r²SCAN_energy_over_the_given_form_J_m2": 0.068, "r²SCAN_specific_resistance_fOhm_m2": 15.7, "doubts": ["Some of these results are doubtful; see the notes after them."], "notes_on_the_results": {"doubts": ["In r²SCAN: a crystal has few channels. "]}}, {"r²SCAN_energy_over_the_given_form_J_m2": 0.131, "r²SCAN_specific_resistance_fOhm_m2": 18.3, "spin": "Unlike the given form's, its transmission has moments of up to 0.3 μB.", "doubts": ["Some of these results are doubtful; see the notes after them."], "notes_on_the_results": {"doubts": ["In r²SCAN: a crystal has few channels. "]}}], "with_copper_for_comparison": {"Cu(111) | about 7.5 N atoms per nm² | Cu(111)": {"specific_resistance_fOhm_m2": {"r²SCAN": 1.45, "PBEsol": 1.42, "LAK": 1.49}, "work_of_separation_J_m2": {"r²SCAN": 2.31, "PBEsol": 2.48, "RPBE": 1.54}, "notes": ["On parting, 9 Cu of the leads moved by over 1 Å (up to 2.1), and the work includes whatever that rebuilding gains."]}}, "bonds_and_charges_in_r²SCAN": {"N": {"its_atoms": {"N": {"atoms": 5, "mean_bader_charge_e": -2.24}}, "their_neighbours": {"N-N": {"shortest_A": 2.52}, "N-Si": {"shortest_A": 1.72, "within_2.18_A": {"for_each_atom": 2.8, "mean_A": 1.8}}, "N-Mo": {"shortest_A": 2.11, "within_2.59_A": {"for_each_atom": 1.2, "mean_A": 2.24}}}, "the_leads'_atoms_within_its_range_of_heights": {"Si": {"atoms": 7, "mean_bader_charge_e": 0.78}, "Mo": {"atoms": 3, "mean_bader_charge_e": 0.22}}, "the_leads'_atoms_that_it_touches_beyond_that_range": {"Si": {"atoms": 6, "mean_bader_charge_e": 0.61}, "Mo": {"atoms": 5, "mean_bader_charge_e": 0.31}}}, "the leads' deeper relaxed planes": {"lower MoSi2": {"Si": {"atoms": 16, "mean_bader_charge_e": -0.08}, "Mo": {"atoms": 8, "mean_bader_charge_e": 0.17}}, "upper MoSi2": {"Mo": {"atoms": 6, "mean_bader_charge_e": 0.16}, "Si": {"atoms": 13, "mean_bader_charge_e": -0.07}}}, "net_bader_charge_e_per_nm2": {"N": -15.8}}, "notes": ["From the bottom up, the repeat's layers of atoms around the N are 8 Si + 4 Mo / 7 Si + 4 Mo / 7 Si + 3 Mo + 3 N (over 1.6 Å) / 2 N / 8 Si + 4 Mo / 8 Si + 4 Mo, with 2.2, 2.1, 1.2, 1.3 and 2.3 Å between their mean heights. The plane there that the fewest bonds between the leads' atoms cross has 65% as many as in the lower crystal, counting a bond as fading from 2.68 to 3.0 Å.", "In r²SCAN, PBEsol and LAK: a crystal has few channels. "], "structure": {"about": "The relaxed slab. Its first 24 atoms and its next 24 are perfect crystal, which the lower and the upper lead continue.", "cell_A": [[9.0348, 0.0, 0.0], [4.4961, 7.8366, 0.0], [0.0, 0.0, 35.0]], "atoms_A": [["Si", 2.268, 1.314, 8.764], ["Si", 9.034, 5.232, 8.764], ["Si", 6.786, 1.314, 8.764], ["Si", 4.517, 5.232, 8.764], ["Si", 9.014, 2.604, 8.764], ["Si", 6.745, 6.523, 8.764], ["Si", 4.497, 2.604, 8.764], ["Si", 11.262, 6.523, 8.764], ["Mo", 0.0, 0.0, 8.764], ["Mo", 6.765, 3.918, 8.764], ["Mo", 4.517, 0.0, 8.764], ["Mo", 2.248, 3.918, 8.764], ["Si", 10.169, 3.273, 6.5], ["Si", 7.899, 7.191, 6.5], ["Si", 5.651, 3.273, 6.5], ["Si", 12.417, 7.191, 6.5], ["Si", 7.88, 4.564, 6.5], ["Si", 1.114, 0.645, 6.5], ["Si", 3.362, 4.564, 6.5], ["Si", 5.632, 0.645, 6.5], ["Mo", 7.9, 1.959, 6.5], ["Mo", 5.631, 5.877, 6.5], ["Mo", 3.383, 1.959, 6.5], ["Mo", 10.148, 5.877, 6.5], ["Mo", 10.23, 5.657, 24.676], ["Mo", 3.465, 1.739, 24.676], ["Mo", 5.713, 5.657, 24.676], ["Mo", 7.982, 1.739, 24.676], ["Si", 10.251, 3.053, 24.676], ["Si", 7.981, 6.971, 24.676], ["Si", 5.733, 3.053, 24.676], ["Si", 12.499, 6.971, 24.676], ["Si", 7.962, 4.343, 24.676], ["Si", 1.196, 0.425, 24.676], ["Si", 3.444, 4.343, 24.676], ["Si", 5.714, 0.425, 24.676], ["Mo", 9.096, 7.616, 26.94], ["Mo", 2.33, 3.698, 26.94], ["Mo", 4.578, 7.616, 26.94], ["Mo", 6.848, 3.698, 26.94], ["Si", 9.116, 5.012, 26.94], ["Si", 2.351, 1.094, 26.94], ["Si", 4.599, 5.012, 26.94], ["Si", 6.868, 1.094, 26.94], ["Si", 6.827, 6.302, 26.94], ["Si", 9.097, 2.384, 26.94], ["Si", 11.345, 6.302, 26.94], ["Si", 4.579, 2.384, 26.94], ["Si", 2.288, 1.077, 17.831], ["Si", 7.89, 7.144, 15.576], ["Si", 5.483, 3.428, 15.714], ["Si", 12.31, 7.335, 15.347], ["Si", 7.816, 4.587, 15.543], ["Si", 1.138, 0.672, 15.551], ["Si", 10.245, 3.256, 15.474], ["Si", 5.633, 0.656, 15.605], ["Mo", 7.98, 1.952, 15.552], ["Mo", 5.664, 5.918, 15.545], ["Mo", 3.382, 1.833, 15.525], ["Mo", 10.12, 5.965, 15.426], ["Si", 9.026, 5.223, 13.293], ["Si", 2.265, 1.309, 13.293], ["Si", 4.497, 5.204, 13.364], ["Si", 6.764, 1.342, 13.31], ["Si", 6.736, 6.519, 13.317], ["Si", 9.017, 2.612, 13.273], ["Si", 11.272, 6.485, 13.26], ["Si", 4.492, 2.641, 13.368], ["Mo", 6.778, 3.914, 13.26], ["Mo", -0.006, 0.004, 13.252], ["Mo", 2.229, 3.899, 13.222], ["Mo", 4.507, 0.019, 13.272], ["Si", 7.894, 7.188, 11.042], ["Si", 10.168, 3.271, 11.041], ["Si", 12.411, 7.187, 11.034], ["Si", 5.64, 3.268, 11.049], ["Si", 1.123, 0.649, 11.021], ["Si", 7.88, 4.563, 11.043], ["Si", 5.633, 0.65, 11.042], ["Si", 3.378, 4.566, 11.032], ["Mo", 5.627, 5.878, 11.015], ["Mo", 7.897, 1.953, 11.004], ["Mo", 10.145, 5.879, 11.002], ["Mo", 3.386, 1.955, 11.008], ["Mo", 8.994, 7.748, 17.861], ["Mo", 4.6, 7.693, 17.809], ["Mo", 7.018, 3.721, 17.889], ["Si", 9.118, 5.183, 17.857], ["Si", 4.771, 2.371, 18.064], ["Si", 6.878, 1.052, 17.831], ["Si", 6.754, 6.288, 17.899], ["Si", 9.082, 2.311, 17.976], ["Si", 2.98, 4.742, 17.369], ["Mo", 3.431, 1.75, 20.157], ["Mo", 10.151, 5.692, 20.205], ["Mo", 7.977, 1.747, 20.194], ["Mo", 5.767, 5.661, 20.242], ["Si", 7.967, 6.969, 20.111], ["Si", 10.181, 3.067, 20.185], ["Si", 12.484, 6.836, 19.869], ["Si", 5.783, 3.105, 20.122], ["Si", 1.156, 0.353, 20.14], ["Si", 8.001, 4.354, 20.153], ["Si", 5.74, 0.404, 20.105], ["Si", 3.63, 4.255, 20.293], ["Mo", 2.332, 3.698, 22.408], ["Mo", 9.096, 7.627, 22.417], ["Mo", 6.848, 3.689, 22.45], ["Mo", 4.583, 7.623, 22.459], ["Si", 2.334, 1.088, 22.411], ["Si", 9.108, 5.017, 22.407], ["Si", 6.866, 1.073, 22.395], ["Si", 4.603, 5.042, 22.443], ["Si", 9.089, 2.374, 22.423], ["Si", 6.838, 6.311, 22.393], ["Si", 4.593, 2.375, 22.392], ["Si", 11.37, 6.318, 22.356], ["N", 10.407, 4.427, 16.841], ["N", 3.971, 3.416, 16.911], ["N", 3.606, 6.109, 16.513], ["N", 1.888, 2.678, 18.586], ["N", 11.913, 5.201, 19.021]]}, "run_times": ["r²SCAN relaxation of a bulk crystal, in our DFT code (3 atoms): 16 s on 16 vCPUs (AMD EPYC).", "r²SCAN relaxation of the bulk crystals on their common plane lattice, in our DFT code (3 atoms): 40 s on 16 vCPUs (AMD EPYC).", "search for the stack's forms with the learned potentials PET-MAD-XS and PET-MAD, 4 runs (122 to 125 atoms): 3,399 to 5,391 s each on 16 vCPUs (AMD EPYC).", "r²SCAN relaxation of the stack, in our DFT code, 13 runs (119 to 122 atoms): 17 to 31 s each on one H200.", "r²SCAN single point of a strained bulk crystal, in our DFT code (3 atoms): 48 s on 16 vCPUs (AMD EPYC).", "r²SCAN single point, in our DFT code, 5 runs (49 to 122 atoms): 20 to 53 s each on one H200.", "search for the weakest cut with the learned potentials PET-MAD-XS and PET-MAD, 2 runs (122 atoms): 237 to 246 s each on 16 vCPUs (AMD EPYC).", "r²SCAN relaxation of one of the parted halves, in our DFT code, 12 runs (48 to 74 atoms): 8 to 12 s each on one H200.", "PBEsol relaxation of a bulk crystal, in our DFT code (3 atoms): 18 s on 16 vCPUs (AMD EPYC).", "PBEsol single point, in our DFT code, 3 runs (49 to 122 atoms): 15 to 22 s each on one H200.", "RPBE relaxation of a bulk crystal, in our DFT code (3 atoms): 26 s on 16 vCPUs (AMD EPYC).", "RPBE single point, in our DFT code, 3 runs (49 to 122 atoms): 15 to 23 s each on one H200.", "r²SCAN transmission in our DFT code, 6 runs (242 atoms): 89 to 930 s each on one H200.", "PBEsol transmission in our DFT code, 2 runs (242 atoms): 78 to 321 s each on one H200.", "LAK transmission in our DFT code, 2 runs (242 atoms): 104 to 578 s each on one H200."]}